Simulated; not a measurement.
{"formula": "La3Y7", "space_group": "C2/m", "property": "Bader charges", "method": {"name": "r²SCAN, with Bader's analysis of the density", "program": "our DFT code", "known_error": "In our tests on over 100 crystals, our DFT code's and VASP's mean charges of an element differed by 0.01 e in the median, and by about 0.3 e at most, in perchlorates, where our DFT code's match a calculation with all the electrons."}, "notes": ["Sites are numbered by element in the order of the structure's list, and are given only where an element's atoms differ by 0.05 e or more.", "A Bader charge is not an oxidation state: in a salt it's usually smaller, and in an alloy it also counts how the atoms share the space.", "Our own script averages the atoms' charges, and gives any maximum of the density on a bond between two like atoms of a non-metal or metalloid to those atoms.", "Electrons between the atoms, as in an electride, count as an atom's unless the density has a maximum there."], "caution": "The crystal's structure or ground state is in some doubt; see the notes after the results.", "structure": {"cell": {"a": 17.173, "b": 5.776, "c": 7.126, "beta": 101.89}, "sites": [["La", "2a", 0, 0, 0], ["La", "4i", 0.216, 0, 0.8498], ["Y", "2c", 0, 0, 0.5], ["Y", "4i", 0.2076, 0, 0.3591], ["Y", "4i", 0.3961, 0, 0.2069], ["Y", "4i", 0.407, 0, 0.697]], "relaxed_in": "r²SCAN", "starting_structure": "a calculated one from the Alexandria database"}, "values": {"mean_charges_e": {"La": -0.05, "Y": 0.02}, "charges_of_unlike_sites_e": {"La1": 0.17, "La2": -0.15, "Y1": 0.42, "Y2": 0.3, "Y3": -0.21, "Y4": -0.23}, "mean_basin_volumes_Å3": {"La": 37.3, "Y": 33.4}}, "ground_state": {"method": "r²SCAN", "program": "our DFT code", "energy_above_hull_meV_per_atom": 59, "magnetic_order": "antiferromagnetic"}, "notes_on_the_results": {"notes": ["The remaining notes are on the crystal's structure and ground state.", "DFT often gives a metal weak moments that the real one lacks, so this one's may not be real."]}, "run_times": {"this_property": ["Our DFT code, r²SCAN single point with Bader charges, 2 runs (10 atoms, 288 k-points, spin-polarised): 4.3 to 4.7 min each on 16 vCPUs (AMD EPYC)."]}}